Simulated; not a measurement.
{"material": "amorphous SiO₂/largely crystalline HfO₂ with an oxide layer of 50% Lu and 50% Y", "family": "dipole layers between amorphous silica and largely crystalline hafnia", "design": {"dopant": "Lu", "codopant": "Y", "share": 50}, "added_cations_1e14_per_cm2": {"Lu": 3.63, "Y": 3.63}, "method": "Learned potentials made this structure. NEP89 quenched the two films, and PET-MAD relaxed them, and then, with every mass set to 25 u, melted the middle of the stack at 5000 K, held it at 3200 K for 4.5 ps, cooled it to 1400 K in 9 ps and then to 100 K, and relaxed it. r²SCAN at 500 eV (PAW, Γ point, dipole correction) then relaxed it for up to 12 steps, towards 0.12 eV/Å. Atoms tagged 0 stayed where the potentials put them, and those tagged 2 moved as one body. The undoped stacks' and crystalline oxides' values were calculated beforehand in the DFT code, with the same PAW files. A threshold shift is the vacuum step of a blank, which is the same stack with a layer of HfO₂, less this stack's.", "check_against_measurements": "This method missed its check: for six elements, differences between mean shifts were 0.32 V off, where 0.25 was allowed and predicting no change gives 0.44. That supports a large change's direction, and not its size. The other quantities are unchecked. No measured shift was compared for Lu. Measured with Y alone, in other stacks: −0.14 V for 0.1 nm of its oxide, and −0.22 V for 0.7 nm (Zheng et al., IEEE Transactions on Electron Devices, 2022).", "limits": "There is no silicon channel, gate metal or fixed charge, and the layer was put at the interface by hand. The potentials have no explicit long-range electrostatics. PET-MAD's energies favour large dipoles more than r²SCAN's do, so it probably exaggerates differences between layers. The slab's free faces can set its gap. The melt's height is fixed by an assumed volume for each oxide, which the added thickness mostly repeats.", "note": "This is one small glass. Its step scatters from glass to glass by 0.6 to 1.2 V, depending on the layer, so only the mean of many is a prediction. A state's shares are as the DFT code divides it among the atoms, and another division would give other shares.", "zero_of_the_shifts": "The blank only adds HfO₂ to HfO₂, which should shift nothing, yet its vacuum step lies 0.26 ± 0.05 V from that of the stack with no layer, for an unknown cause. So the zero of these shifts is unsure by about that much, and those from the blank were mostly more negative than the measured ones.", "threshold_shift_of_all_cells_V": {"mean": -0.373, "standard_error": 0.077, "cells": 128, "mean_from_the_stack_with_no_layer": -0.108}, "r2SCAN": {"vacuum_step_hafnia_less_silica_eV": -2.587, "slab_gap_eV": 3.2, "highest_filled_state_shares": {"O": 0.93, "Si": 0.02, "Hf": 0.01, "Y": 0.01, "Lu": 0.03}, "lowest_empty_state_shares": {"O": 0.41, "Si": 0.0, "Hf": 0.58, "Y": 0.0, "Lu": 0.01}, "threshold_shift_V": 0.726, "largest_force_left_eV_per_angstrom": 0.042, "dopants": {"Lu": {"effective_coordination_number": 5.22, "oxygen_bond_angstrom": 2.208, "share_of_its_oxygens_on_Si": 0.37, "share_of_its_oxygens_on_Hf": 0.53}, "Y": {"effective_coordination_number": 5.24, "oxygen_bond_angstrom": 2.24, "share_of_its_oxygens_on_Si": 0.32, "share_of_its_oxygens_on_Hf": 0.58}}, "Si_O_Si_bridges": 43, "oxygens_on_one_Si": 10, "O_O_bonds": 0}, "structure_from_the_learned_potentials": {"cell_angstrom": [10.5, 10.5, 29.0], "elements": "O O O O Si O Si O O O O O Si O O Si Si Si O Si Si O O O Si O Si O O Si O O O Si O O O O O Si Si O O Si O O O O O Si Si O O O O O O Si Si O Si O O O Si Si O O Si O O Si O Hf Hf O O O O O O O O O O O O Hf O O Hf Hf O O O Hf Hf O O Hf O Hf Hf O Hf Hf Hf Hf O O Hf O Hf O O O O O O O O O O Hf O O O O Hf Hf Hf Hf O O O O Hf O Hf O O Hf O O O O Y Lu Y Lu O O Lu O Y O O O O Y O O O Lu", "tags": "01001111001000010100011011110001001000001110110010001011111100011010110121211222221112211222122211121112112111222212111121112122211212222221211111111111111111111111", "positions_angstrom": [[7.958, 3.794, 7.637], [6.088, 8.51, 10.016], [5.118, 6.359, 5.337], [9.864, 5.05, 6.086], [2.935, 9.647, 9.641], [0.961, 2.851, 9.865], [3.908, 4.85, 10.535], [6.668, 10.024, 12.254], [9.252, 0.925, 7.788], [0.346, 1.408, 5.655], [4.993, 6.01, 10.082], [6.62, 9.999, 7.651], [1.799, 3.466, 8.599], [5.679, 4.941, 7.426], [5.818, 0.955, 5.478], [9.916, 7.737, 12.128], [1.825, 1.175, 6.333], [6.271, 6.972, 10.412], [1.164, 7.209, 6.544], [4.845, 2.131, 6.028], [5.746, 4.946, 5.793], [6.594, 3.351, 9.753], [6.305, 2.712, 12.927], [1.703, 10.051, 6.338], [3.129, 5.229, 13.397], [6.287, 3.531, 15.65], [7.473, 5.944, 12.794], [7.442, 4.641, 11.824], [5.318, 7.782, 7.666], [0.31, 5.913, 7.118], [3.46, 8.271, 5.992], [4.255, 4.196, 13.991], [8.858, 8.914, 8.817], [5.643, 9.071, 8.6], [2.972, 8.823, 11.024], [2.117, 8.838, 8.417], [7.311, 4.863, 5.328], [4.976, 3.59, 5.276], [1.847, 2.175, 7.621], [2.095, 8.552, 6.818], [9.074, 7.378, 9.309], [9.37, 0.66, 15.351], [8.036, 0.407, 10.234], [9.296, 1.217, 6.159], [0.74, 7.61, 13.017], [3.174, 4.121, 9.284], [4.357, 10.012, 8.918], [9.771, 6.56, 8.143], [7.671, 6.596, 9.659], [6.4, 3.652, 8.11], [5.002, 7.804, 6.066], [8.697, 2.614, 5.583], [10.063, 7.282, 10.588], [8.28, 0.032, 5.609], [0.017, 0.275, 9.939], [9.149, 9.152, 12.108], [4.761, 3.749, 11.35], [9.151, 0.006, 9.127], [8.14, 10.449, 11.808], [1.699, 4.896, 14.017], [6.719, 10.214, 6.014], [3.318, 1.574, 5.755], [5.481, 2.404, 7.539], [1.044, 1.457, 12.144], [1.102, 1.343, 10.544], [8.514, 4.124, 6.14], [2.462, 0.666, 9.988], [6.064, 8.851, 5.389], [6.346, 3.516, 11.399], [9.018, 6.518, 12.886], [1.253, 4.799, 7.85], [5.407, 3.114, 14.3], [6.208, 2.423, 21.9], [8.732, 9.494, 16.21], [7.673, 2.421, 23.292], [9.987, 7.695, 19.994], [1.979, 2.911, 18.465], [0.955, 5.924, 21.903], [0.956, 9.428, 21.9], [0.958, 2.427, 21.909], [8.931, 9.437, 21.702], [3.719, 7.677, 23.659], [7.412, 6.035, 18.948], [3.743, 6.696, 13.825], [4.937, 7.574, 19.96], [6.525, 4.169, 23.722], [3.682, 9.438, 21.703], [3.604, 2.4, 19.603], [7.75, 0.53, 19.574], [3.718, 4.175, 23.669], [5.095, 7.672, 22.193], [7.678, 5.92, 23.291], [1.971, 9.08, 15.07], [1.28, 7.676, 23.712], [8.934, 2.424, 21.71], [5.089, 0.674, 22.192], [8.872, 2.323, 19.584], [10.453, 9.741, 17.828], [2.632, 9.986, 17.477], [10.339, 0.677, 22.194], [7.989, 8.767, 18.114], [3.352, 6.094, 19.59], [3.578, 9.541, 19.349], [6.531, 7.672, 23.718], [9.354, 5.849, 19.348], [1.122, 1.073, 17.92], [7.678, 9.425, 23.288], [6.218, 0.901, 18.303], [2.41, 0.687, 19.611], [3.564, 5.115, 17.864], [2.428, 5.924, 23.288], [6.205, 9.423, 21.903], [2.426, 2.425, 23.297], [8.965, 4.176, 23.666], [9.79, 4.068, 20.106], [1.274, 0.674, 23.721], [10.016, 7.988, 15.882], [9.675, 3.659, 14.784], [1.435, 5.544, 19.374], [4.631, 4.22, 20.01], [8.965, 0.673, 23.667], [7.237, 8.8, 15.148], [9.95, 5.168, 17.555], [6.308, 7.66, 18.407], [6.522, 0.674, 23.718], [4.919, 0.766, 20.054], [3.716, 0.677, 23.665], [1.277, 4.178, 23.724], [10.343, 7.677, 22.19], [9.255, 9.545, 19.545], [1.343, 8.326, 16.762], [10.342, 4.173, 22.198], [2.574, 7.861, 18.86], [8.932, 5.926, 21.706], [8.97, 7.678, 23.659], [3.685, 5.922, 21.706], [2.427, 9.428, 23.287], [3.683, 2.429, 21.711], [5.09, 4.17, 22.197], [10.249, 0.752, 20.057], [6.206, 5.92, 21.907], [1.456, 4.736, 17.62], [7.114, 0.674, 16.557], [1.53, 1.507, 16.032], [1.57, 6.37, 16.398], [4.767, 1.67, 14.693], [6.356, 0.143, 14.167], [5.597, 7.371, 14.85], [10.449, 5.858, 14.722], [10.343, 1.839, 13.801], [6.935, 5.842, 14.274], [9.862, 2.146, 17.863], [2.759, 8.41, 13.058], [5.27, 9.53, 18.145], [8.425, 2.619, 16.228], [7.302, 2.905, 18.378], [4.735, 2.272, 17.919], [8.65, 1.143, 12.776], [2.955, 5.369, 11.75], [3.257, 0.3, 15.539], [4.557, 9.334, 14.32], [5.628, 6.653, 16.911], [6.5, 7.01, 12.028], [5.633, 4.321, 17.645]]}, "structure_after_r2SCAN": {"cell_angstrom": [10.5, 10.5, 29.0], "elements": "O O O O Si O Si O O O O O Si O O Si Si Si O Si Si O O O Si O Si O O Si O O O Si O O O O O Si Si O O Si O O O O O Si Si O O O O O O Si Si O Si O O O Si Si O O Si O O Si O Hf Hf O O O O O O O O O O O O Hf O O Hf Hf O O O Hf Hf O O Hf O Hf Hf O Hf Hf Hf Hf O O Hf O Hf O O O O O O O O O O Hf O O O O Hf Hf Hf Hf O O O O Hf O Hf O O Hf O O O O Y Lu Y Lu O O Lu O Y O O O O Y O O O Lu", "tags": "01001111001000010100011011110001001000001110110010001011111100011010110121211222221112211222122211121112112111222212111121112122211212222221211111111111111111111111", "positions_angstrom": [[7.958, 3.794, 7.637], [6.083, 8.55, 10.032], [5.118, 6.359, 5.337], [9.864, 5.05, 6.086], [2.923, 9.672, 9.588], [0.984, 2.862, 9.894], [3.812, 4.904, 10.411], [6.595, 10.381, 12.124], [9.252, 0.925, 7.788], [0.346, 1.408, 5.655], [4.862, 6.079, 9.941], [6.62, 9.999, 7.651], [1.799, 3.466, 8.599], [5.679, 4.941, 7.426], [5.818, 0.955, 5.478], [9.649, 7.891, 12.05], [1.825, 1.175, 6.333], [6.148, 6.985, 10.34], [1.164, 7.209, 6.544], [4.845, 2.131, 6.028], [5.746, 4.946, 5.793], [6.56, 3.357, 9.745], [6.096, 2.748, 12.876], [1.703, 10.051, 6.338], [2.726, 5.308, 13.148], [5.817, 3.679, 15.409], [7.233, 5.986, 12.753], [7.326, 4.672, 11.822], [5.318, 7.782, 7.666], [0.31, 5.913, 7.118], [3.46, 8.271, 5.992], [3.927, 4.37, 13.743], [8.858, 8.914, 8.817], [5.643, 9.071, 8.6], [2.919, 8.811, 10.929], [2.117, 8.838, 8.417], [7.311, 4.863, 5.328], [4.976, 3.59, 5.276], [1.847, 2.175, 7.621], [2.095, 8.552, 6.818], [9.0, 7.371, 9.265], [8.88, 0.862, 14.912], [7.926, 0.44, 10.047], [9.296, 1.217, 6.159], [0.438, 7.633, 12.952], [3.216, 4.075, 9.167], [4.357, 10.012, 8.918], [9.771, 6.56, 8.143], [7.585, 6.599, 9.649], [6.4, 3.652, 8.11], [5.002, 7.804, 6.066], [8.697, 2.614, 5.583], [9.937, 7.349, 10.574], [8.28, 0.032, 5.609], [-0.032, 0.3, 9.989], [8.986, 9.35, 12.059], [4.696, 3.887, 11.29], [9.142, 0.006, 9.1], [8.076, 10.714, 11.654], [1.321, 4.875, 13.769], [6.719, 10.214, 6.014], [3.318, 1.574, 5.755], [5.481, 2.404, 7.539], [1.158, 1.395, 12.177], [1.102, 1.343, 10.557], [8.514, 4.124, 6.14], [2.44, 0.681, 9.937], [6.064, 8.851, 5.389], [6.257, 3.543, 11.35], [8.681, 6.726, 12.762], [1.253, 4.799, 7.85], [4.999, 3.236, 14.064], [5.621, 2.688, 21.416], [8.275, 9.691, 15.783], [7.086, 2.686, 22.809], [9.426, 7.94, 19.525], [1.428, 3.146, 18.028], [0.368, 6.189, 21.42], [0.369, 9.693, 21.416], [0.371, 2.692, 21.426], [8.344, 9.702, 21.218], [3.132, 7.942, 23.175], [6.839, 6.251, 18.444], [3.286, 6.786, 13.592], [4.403, 7.841, 19.479], [5.938, 4.434, 23.238], [3.096, 9.703, 21.22], [3.067, 2.665, 19.124], [7.211, 0.774, 19.101], [3.131, 4.44, 23.186], [4.508, 7.937, 21.71], [7.091, 6.186, 22.808], [1.428, 9.347, 14.73], [0.694, 7.941, 23.228], [8.347, 2.69, 21.227], [4.502, 0.939, 21.708], [8.323, 2.581, 19.109], [9.924, 9.999, 17.406], [2.096, 10.286, 17.062], [9.752, 0.942, 21.711], [7.473, 8.986, 17.679], [2.821, 6.356, 19.119], [3.049, 9.82, 18.88], [5.944, 7.937, 23.234], [8.792, 6.114, 18.834], [0.574, 1.319, 17.514], [7.091, 9.69, 22.805], [5.685, 1.166, 17.832], [1.865, 0.952, 19.186], [3.039, 5.318, 17.44], [1.841, 6.189, 22.805], [5.618, 9.688, 21.42], [1.839, 2.69, 22.814], [8.378, 4.441, 23.182], [9.22, 4.347, 19.611], [0.687, 0.939, 23.237], [9.537, 8.167, 15.557], [9.299, 3.886, 14.498], [0.932, 5.781, 18.933], [4.111, 4.476, 19.562], [8.378, 0.938, 23.183], [6.749, 8.925, 14.828], [9.473, 5.484, 17.068], [5.764, 7.932, 17.914], [5.935, 0.939, 23.234], [4.372, 1.022, 19.584], [3.129, 0.942, 23.182], [0.69, 4.443, 23.24], [9.756, 7.942, 21.706], [8.705, 9.798, 19.083], [0.85, 8.558, 16.401], [9.755, 4.438, 21.714], [2.029, 8.134, 18.398], [8.345, 6.192, 21.222], [8.383, 7.943, 23.176], [3.098, 6.187, 21.222], [1.84, 9.694, 22.804], [3.096, 2.694, 21.228], [4.503, 4.435, 21.713], [9.704, 1.017, 19.585], [5.62, 6.185, 21.423], [0.973, 4.968, 17.184], [6.617, 0.86, 16.123], [0.972, 1.772, 15.6], [1.159, 6.624, 16.016], [4.261, 1.838, 14.383], [5.804, 0.259, 13.93], [5.214, 7.448, 14.424], [10.061, 6.009, 14.475], [10.221, 2.111, 13.615], [6.726, 5.92, 14.244], [9.322, 2.404, 17.405], [2.377, 8.547, 12.882], [4.739, 9.79, 17.672], [7.921, 2.819, 15.732], [6.755, 3.138, 17.964], [4.197, 2.532, 17.471], [8.727, 1.532, 12.285], [2.701, 5.372, 11.5], [2.68, 0.551, 15.094], [4.071, 9.444, 14.048], [5.049, 6.869, 16.494], [6.175, 6.976, 11.991], [5.17, 4.609, 17.289]]}, "run_times": ["melt and quench of 2 cells with the learned potential PET-MAD, 64 runs (164 atoms): 2,047 to 5,212 s each on 4 vCPUs (AMD EPYC, Intel Xeon).", "r²SCAN relaxation, 128 runs (164 atoms): 135 to 1,045 s each on 16 vCPUs (AMD EPYC, Intel Xeon).", "HSE06 single point, 4 runs (164 atoms): 810 to 1,024 s each on 16 vCPUs (Intel Xeon)."]}